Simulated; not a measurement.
{"material": "amorphous SiO₂/largely crystalline HfO₂ with an oxide layer of 50% Tm and 50% Zr", "family": "dipole layers between amorphous silica and largely crystalline hafnia", "design": {"dopant": "Tm", "codopant": "Zr", "share": 50}, "added_cations_1e14_per_cm2": {"Tm": 3.63, "Zr": 3.63}, "method": "Learned potentials made this structure. NEP89 quenched the two films, and PET-MAD relaxed them, and then, with every mass set to 25 u, melted the middle of the stack at 5000 K, held it at 3200 K for 4.5 ps, cooled it to 1400 K in 9 ps and then to 100 K, and relaxed it. r²SCAN in our DFT code at 500 eV (PAW, Γ point, dipole correction) then relaxed it for up to 12 steps, towards 0.12 eV/Å. Atoms tagged 0 stayed where the potentials put them, and those tagged 2 moved as one body. The undoped stacks' and crystalline oxides' values were calculated beforehand in our DFT code, with the same PAW files. A threshold shift is the vacuum step of a blank, which is the same stack with a layer of HfO₂, less this stack's. The learned potential is poor for open 4f shells, so it melted Lu in place of Tm, and only the DFT relaxation tells the two apart. There Tm is trivalent, with its 4f electrons held in the core, so their levels are left out of the gap.", "check_against_measurements": "This method missed its check: for six elements, differences between mean shifts were 0.32 V off, where 0.25 was allowed and predicting no change gives 0.44. That supports a large change's direction, and not its size. The other quantities are unchecked. No measured shift was compared for Tm. No measured shift was compared for Zr.", "limits": "There is no silicon channel, gate metal or fixed charge, and the layer was put at the interface by hand. The potentials have no explicit long-range electrostatics. PET-MAD's energies favour large dipoles more than r²SCAN's do, so it probably exaggerates differences between layers. The slab's free faces can set its gap. The melt's height is fixed by an assumed volume for each oxide, which the added thickness mostly repeats.", "note": "This is one small glass. Its step scatters from glass to glass by 0.6 to 1.2 V, depending on the layer, so only the mean of many is a prediction. A state's shares are as our DFT code divides it among the atoms, and another division would give other shares.", "caution": "Some of these results are doubtful; see the notes after them.", "zero_of_the_shifts": "The blank only adds HfO₂ to HfO₂, which should shift nothing, yet its vacuum step lies 0.26 ± 0.05 V from that of the stack with no layer, for an unknown cause. So the zero of these shifts is unsure by about that much, and those from the blank were mostly more negative than the measured ones. This layer's mean shift is negative from the blank and positive from the stack with no layer, so the calculation doesn't show which way it moves a threshold.", "threshold_shift_of_all_cells_V": {"mean": -0.135, "standard_error": 0.071, "cells": 128, "mean_from_the_stack_with_no_layer": 0.13}, "r2SCAN": {"vacuum_step_hafnia_less_silica_eV": -2.972, "slab_gap_eV": 3.065, "highest_filled_state_shares": {"O": 0.95, "Si": 0.03, "Hf": 0.0, "Zr": 0.0, "Tm": 0.02}, "lowest_empty_state_shares": {"O": 0.4, "Si": 0.0, "Hf": 0.6, "Zr": 0.0, "Tm": 0.0}, "threshold_shift_V": 1.447, "largest_force_left_eV_per_angstrom": 0.089, "dopants": {"Tm": {"effective_coordination_number": 5.35, "oxygen_bond_angstrom": 2.207, "share_of_its_oxygens_on_Si": 0.5, "share_of_its_oxygens_on_Hf": 0.65}, "Zr": {"effective_coordination_number": 4.7, "oxygen_bond_angstrom": 2.036, "share_of_its_oxygens_on_Si": 0.53, "share_of_its_oxygens_on_Hf": 0.47}}, "Si_O_Si_bridges": 39, "oxygens_on_one_Si": 18, "O_O_bonds": 0}, "structure_from_the_learned_potentials": {"cell_angstrom": [10.5, 10.5, 29.0], "elements": "O Si Si O O O Si O O O O Si O Si Si O Si Si O O O Si Si O O O O O O O O O Si O O O Si Si O O O Si O O O O Si O Si O Si O O O O Si O O Si Si O O Si Si O O Si O Si O O O Hf O O Hf O O Hf O O O Hf Hf Hf O O Hf O O Hf O O Hf O O O Hf O O O O O O Hf Hf O O O O O O O O O O O Hf Hf O O O O O O Hf Hf O O Hf O O Hf Hf Hf O O O O Hf O Hf Hf Hf O Zr Zr O Tm Tm O Tm O O O Zr O O O Tm O O O Zr O O", "tags": "1101111001111010111110111011011110010100000000110000011001111100100100001221221122211221221112221111111221112112122212211121221222112222211112211111111111111111111111", "positions_angstrom": [[1.325, 2.647, 9.898], [0.371, 9.605, 8.92], [0.545, 3.571, 8.784], [0.284, 3.794, 12.497], [8.505, 5.095, 12.003], [8.468, 10.096, 13.611], [3.713, 1.617, 13.128], [4.433, 6.752, 5.197], [5.133, 9.379, 5.693], [7.787, 8.696, 11.637], [4.877, 5.493, 9.41], [7.153, 4.365, 11.519], [5.819, 5.17, 11.94], [8.955, 9.348, 6.834], [4.562, 4.578, 12.788], [5.259, 4.156, 5.253], [8.647, 6.515, 15.085], [2.277, 6.232, 16.216], [8.959, 6.252, 18.269], [6.969, 9.016, 9.295], [9.656, 1.824, 11.131], [8.358, 6.497, 8.087], [2.929, 10.0, 10.777], [2.047, 8.615, 18.278], [3.832, 6.626, 16.438], [4.256, 7.725, 7.634], [8.551, 6.85, 9.671], [9.472, 7.345, 16.207], [6.817, 6.023, 8.011], [2.603, 1.763, 14.281], [8.4, 7.418, 13.775], [1.461, 7.63, 16.061], [5.829, 10.251, 9.41], [9.848, 2.943, 7.81], [9.446, 10.3, 8.048], [3.378, 5.649, 12.558], [4.066, 5.213, 5.631], [9.928, 5.192, 12.796], [5.896, 3.523, 7.663], [5.955, 1.586, 5.738], [10.474, 4.151, 5.52], [6.244, 3.152, 6.118], [1.408, 8.662, 7.871], [2.59, 8.597, 5.63], [10.284, 9.016, 5.908], [8.441, 7.936, 7.408], [0.12, 3.073, 11.036], [9.835, 8.964, 10.034], [6.064, 0.06, 6.352], [7.864, 3.404, 5.931], [1.165, 8.214, 6.338], [2.559, 4.74, 5.184], [1.379, 4.453, 7.687], [6.537, 0.769, 10.421], [4.328, 9.813, 9.96], [1.242, 4.994, 6.135], [0.971, 6.608, 6.166], [2.608, 6.51, 9.444], [7.669, 8.721, 13.256], [8.265, 8.405, 10.113], [2.571, 8.597, 11.533], [7.08, 4.142, 9.914], [9.262, 3.897, 6.595], [3.867, 6.323, 8.424], [1.588, 10.289, 9.799], [5.434, 0.229, 7.851], [4.122, 8.143, 6.036], [10.222, 4.334, 9.989], [6.134, 4.733, 8.725], [9.126, 5.378, 7.237], [7.634, 10.082, 6.194], [3.843, 5.244, 7.23], [3.821, 2.419, 18.392], [5.515, 7.619, 22.0], [5.514, 10.342, 21.806], [8.944, 0.422, 15.499], [9.015, 7.618, 21.998], [7.267, 5.132, 23.761], [0.148, 7.293, 17.867], [8.507, 1.955, 14.216], [9.017, 10.342, 21.807], [0.264, 2.692, 23.811], [9.015, 3.84, 23.388], [10.437, 2.305, 18.399], [7.117, 2.224, 17.748], [3.764, 5.133, 23.761], [9.013, 2.368, 21.998], [4.003, 7.604, 18.351], [3.764, 7.941, 23.813], [7.264, 2.691, 23.816], [8.847, 10.238, 19.653], [0.306, 0.785, 19.93], [5.795, 3.526, 18.6], [9.016, 9.089, 23.39], [0.266, 7.941, 23.813], [0.266, 10.383, 23.764], [0.221, 3.722, 19.973], [1.893, 4.79, 19.645], [1.928, 5.049, 15.258], [5.643, 6.317, 18.2], [7.251, 5.808, 20.258], [3.707, 1.044, 20.139], [9.888, 8.89, 18.661], [0.264, 5.133, 23.761], [2.016, 3.839, 23.388], [9.078, 5.008, 19.746], [3.72, 6.339, 20.026], [2.403, 0.668, 17.846], [7.265, 10.382, 23.764], [5.41, 1.05, 18.112], [4.041, 3.074, 12.422], [9.017, 5.092, 21.804], [1.811, 5.896, 17.841], [2.016, 10.341, 21.806], [5.516, 5.093, 21.805], [5.516, 2.368, 22.001], [3.95, 9.028, 19.864], [5.516, 3.839, 23.388], [7.264, 6.504, 22.288], [3.944, 3.327, 16.645], [5.37, 8.902, 17.643], [0.342, 6.297, 20.045], [2.016, 2.367, 21.998], [7.224, 1.034, 20.126], [3.765, 2.692, 23.814], [3.765, 1.252, 22.289], [5.409, 5.064, 19.765], [7.266, 7.94, 23.815], [2.014, 5.092, 21.805], [2.015, 9.088, 23.389], [7.019, 3.566, 16.242], [1.834, 3.184, 18.201], [0.264, 6.503, 22.287], [5.516, 9.089, 23.39], [0.264, 1.253, 22.288], [2.015, 7.619, 21.997], [3.765, 10.383, 23.764], [0.285, 10.206, 15.572], [8.796, 0.866, 17.91], [2.236, 10.206, 19.644], [10.477, 2.284, 16.448], [7.264, 1.253, 22.29], [3.764, 6.504, 22.287], [5.62, 10.182, 19.575], [5.252, 4.365, 14.279], [1.98, 9.676, 16.344], [5.688, 9.941, 15.454], [3.674, 3.817, 19.876], [1.889, 3.036, 15.742], [7.974, 1.064, 11.918], [3.194, 0.629, 11.931], [7.442, 7.74, 17.545], [3.707, 9.662, 15.5], [5.175, 1.177, 13.904], [6.815, 1.14, 15.936], [2.177, 6.704, 11.398], [8.646, 3.344, 18.642], [7.637, 9.356, 16.143], [7.202, 6.291, 15.829], [5.442, 5.032, 16.306], [7.268, 8.986, 19.483], [6.158, 8.902, 13.824], [7.041, 2.961, 12.355], [6.659, 2.647, 14.449], [9.507, 5.288, 14.4], [0.395, 6.368, 12.242]]}, "structure_after_r2SCAN": {"cell_angstrom": [10.5, 10.5, 29.0], "elements": "O Si Si O O O Si O O O O Si O Si Si O Si Si O O O Si Si O O O O O O O O O Si O O O Si Si O O O Si O O O O Si O Si O Si O O O O Si O O Si Si O O Si Si O O Si O Si O O O Hf O O Hf O O Hf O O O Hf Hf Hf O O Hf O O Hf O O Hf O O O Hf O O O O O O Hf Hf O O O O O O O O O O O Hf Hf O O O O O O Hf Hf O O Hf O O Hf Hf Hf O O O O Hf O Hf Hf Hf O Zr Zr O Tm Tm O Tm O O O Zr O O O Tm O O O Zr O O", "tags": "1101111001111010111110111011011110010100000000110000011001111100100100001221221122211221221112221111111221112112122212211121221222112222211112211111111111111111111111", "positions_angstrom": [[1.323, 2.656, 9.911], [0.362, 9.603, 8.878], [0.545, 3.571, 8.784], [0.282, 3.791, 12.513], [8.48, 5.001, 11.979], [8.364, 10.016, 13.583], [3.625, 1.652, 12.938], [4.433, 6.752, 5.197], [5.133, 9.379, 5.693], [7.775, 8.81, 11.53], [4.872, 5.488, 9.41], [7.125, 4.329, 11.452], [5.806, 5.177, 11.842], [8.955, 9.348, 6.834], [4.491, 4.59, 12.595], [5.259, 4.156, 5.253], [8.447, 6.51, 14.922], [2.07, 6.254, 15.926], [8.787, 6.18, 17.947], [6.956, 9.009, 9.221], [9.634, 1.856, 11.119], [8.358, 6.497, 8.087], [2.889, 9.98, 10.671], [1.776, 8.639, 17.994], [3.617, 6.652, 16.164], [4.256, 7.725, 7.634], [8.534, 6.845, 9.675], [9.222, 7.466, 15.985], [6.817, 6.023, 8.011], [2.486, 1.781, 14.066], [8.163, 7.31, 13.559], [1.24, 7.638, 15.762], [5.79, 10.211, 9.38], [9.848, 2.943, 7.81], [9.446, 10.3, 8.048], [3.327, 5.686, 12.415], [4.066, 5.213, 5.631], [9.884, 5.174, 12.774], [5.896, 3.523, 7.663], [5.955, 1.586, 5.738], [10.474, 4.151, 5.52], [6.244, 3.152, 6.118], [1.408, 8.662, 7.871], [2.59, 8.597, 5.63], [10.284, 9.016, 5.908], [8.441, 7.936, 7.408], [0.116, 3.089, 11.028], [9.847, 8.932, 9.991], [6.064, 0.06, 6.352], [7.864, 3.404, 5.931], [1.165, 8.214, 6.338], [2.559, 4.74, 5.184], [1.379, 4.453, 7.687], [6.456, 0.739, 10.401], [4.297, 9.72, 9.902], [1.242, 4.994, 6.135], [0.971, 6.608, 6.166], [2.576, 6.5, 9.404], [7.54, 8.699, 13.122], [8.26, 8.419, 10.031], [2.473, 8.614, 11.47], [7.116, 4.12, 9.858], [9.262, 3.897, 6.595], [3.867, 6.323, 8.424], [1.558, 10.333, 9.727], [5.434, 0.229, 7.851], [4.122, 8.143, 6.036], [10.239, 4.361, 9.992], [6.134, 4.733, 8.725], [9.126, 5.378, 7.237], [7.634, 10.082, 6.194], [3.843, 5.244, 7.23], [3.559, 2.418, 18.108], [5.25, 7.597, 21.718], [5.249, 10.321, 21.524], [8.78, 0.447, 15.384], [8.749, 7.597, 21.716], [7.001, 5.111, 23.479], [-0.071, 7.314, 17.591], [8.372, 1.917, 14.055], [8.752, 10.32, 21.525], [-0.001, 2.67, 23.529], [8.75, 3.818, 23.106], [10.193, 2.298, 18.156], [6.868, 2.201, 17.55], [3.499, 5.112, 23.479], [8.748, 2.346, 21.716], [3.718, 7.59, 18.104], [3.499, 7.92, 23.531], [6.999, 2.669, 23.535], [8.576, 10.221, 19.398], [0.053, 0.782, 19.682], [5.529, 3.514, 18.355], [8.751, 9.067, 23.108], [0.0, 7.919, 23.531], [0.0, 10.362, 23.482], [-0.022, 3.717, 19.719], [1.639, 4.789, 19.359], [1.727, 5.062, 14.981], [5.367, 6.321, 17.961], [7.003, 5.819, 19.959], [3.448, 1.038, 19.87], [9.598, 8.83, 18.481], [-0.002, 5.112, 23.479], [1.75, 3.817, 23.106], [8.833, 4.992, 19.461], [3.451, 6.327, 19.774], [2.173, 0.679, 17.575], [6.999, 10.36, 23.482], [5.131, 1.034, 17.829], [3.945, 3.098, 12.209], [8.751, 5.071, 21.522], [1.612, 5.936, 17.568], [1.75, 10.32, 21.524], [5.25, 5.071, 21.523], [5.25, 2.346, 21.719], [3.65, 9.016, 19.621], [5.25, 3.818, 23.106], [6.999, 6.482, 22.006], [3.688, 3.343, 16.388], [5.096, 8.894, 17.472], [0.099, 6.287, 19.785], [1.75, 2.346, 21.717], [6.945, 1.04, 19.835], [3.5, 2.67, 23.532], [3.499, 1.231, 22.007], [5.144, 5.055, 19.497], [7.0, 7.919, 23.533], [1.749, 5.071, 21.523], [1.75, 9.067, 23.107], [6.819, 3.57, 16.076], [1.565, 3.203, 17.914], [-0.001, 6.481, 22.005], [5.25, 9.068, 23.108], [-0.002, 1.231, 22.006], [1.749, 7.598, 21.715], [3.5, 10.361, 23.483], [0.117, 10.23, 15.386], [8.582, 0.846, 17.681], [1.971, 10.214, 19.362], [10.205, 2.258, 16.208], [6.999, 1.232, 22.008], [3.499, 6.482, 22.005], [5.326, 10.157, 19.288], [5.118, 4.331, 14.099], [1.819, 9.668, 16.044], [5.519, 9.964, 15.222], [3.406, 3.816, 19.601], [1.625, 3.041, 15.45], [7.956, 0.996, 11.844], [3.153, 0.642, 11.774], [7.208, 7.718, 17.371], [3.556, 9.66, 15.232], [5.052, 1.198, 13.742], [6.652, 1.157, 15.752], [2.064, 6.728, 11.315], [8.398, 3.313, 18.425], [7.373, 9.369, 16.04], [7.009, 6.268, 15.662], [5.222, 5.016, 16.095], [6.998, 8.984, 19.28], [6.011, 8.904, 13.623], [6.932, 2.912, 12.23], [6.528, 2.649, 14.275], [9.396, 5.29, 14.365], [0.304, 6.38, 12.229]]}, "notes_on_the_results": {"known_limit": "Where our DFT code holds a lanthanide's 4f shell in the core, it uses pslibrary's PAW files with an added f projector. That projector was set by agreement with VASP, so a repeat in VASP isn't wholly independent. "}, "run_times": ["melt and quench of 2 cells with the learned potential PET-MAD, 64 runs (166 atoms): 2,627 to 6,850 s each on 4 vCPUs (AMD EPYC, Intel Xeon).", "r²SCAN relaxation in our DFT code, 128 runs (166 atoms): 137 to 1,995 s each on 16 vCPUs (AMD EPYC, Intel Xeon).", "HSE06 single point in our DFT code, 4 runs (166 atoms): 693 to 1,357 s each on 16 vCPUs (AMD EPYC, Intel Xeon)."]}